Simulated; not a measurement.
{"material": "ZrCr₂ on AlN(000-1)", "family": "contacts to nitride semiconductors", "design": {"semiconductor": "AlN", "face": "(000-1)", "contact": "ZrCr2"}, "name": "ZrCr₂ on AlN(000-1)", "semiconductor": "AlN", "semiconductor_face": "(000-1)", "contact": "ZrCr2", "contact_structure": "relaxed from COD 1524738", "contact_space_group": "Fd-3m", "spin": "none, so any magnetic order is left out", "terminating_element": null, "segregated_element": null, "method": "Periodic cells of alternating semiconductor and contact, each with two interfaces and its own orientation of the contact, which takes the strain. The learned potential PET-MAD chose each cell's endings and arrangement. Our DFT code then relaxed all but the semiconductor's middle in r²SCAN (PAW, 480 eV). A barrier joins r²SCAN's Fermi level to the bulk's HSE06 band edges through the electrostatic potential in that middle, with spin–orbit coupling in the valence edge. It is the named face's, and the interface energy is the mean of that face's and the opposite one's. The interface energy is against the bulk semiconductor and the strained contact, whose strain energy is the learned potential's, at the chemical potentials given, which are in the middle of any range that is left free, and against the pure element for any added atoms. That with no reservoir has each cell at the potentials that favour it least, of those that the two crystals allow. A relaxation has settled once its forces are under 0.12 eV/Å and the next step promises under 0.03 eV, or once they are under 0.35 eV/Å and two steps have gained under 0.03 eV.", "check_against_measurements": {"summary": "This method failed its comparison with measurements on such contacts. Against published electron barriers of 13 contacts on GaN and AlN, it was 1.16 eV off (root mean square), though studies of n-type and p-type layers differ by more than that among themselves. Within one study, the difference between two contacts was 1.00 eV off, which is worse than the 0.42 eV of predicting none. AlGaN₂, BN, most compounds and interface energies are unchecked. That comparison came before the search was made to favour stoichiometric faces, and a rerun of most of its cases was still worse than predicting none. The calculated gaps of GaN and AlN are 3.15 and 5.61 eV, against a measured 3.43 (Liu et al., MRS Proceedings) and 6.02 (Physical Review B 82, 075208, 2010). So these values are this method's, and aren't known to be a real contact's.", "properties": {}}, "notes": ["with one cell, the barrier is that of the arrangement found, and another search could give a different one", "on this polar face the barrier is rough, as the potential's slope in the semiconductor's middle is followed in a straight line to the face", "every interface is clean and at 0 K; the search lets the outer 3 to 4 Å of each crystal mix, which for a reactive metal can take up most or all of the contact, as that may be only 11 Å thick", "the search is short and can miss the lowest arrangement, and the barriers have no image lowering or band bending", "the k-mesh is shifted to leave out the zone's centre, so states at a band's very edge aren't sampled; a negative barrier means that the Fermi level lies in the band, and its size is rough", "VASP supplied the band edges' small steps from the k-mesh to the true extrema, and the spin–orbit shift", "in choosing the cells, any more or less N than a stoichiometric face has was priced at whichever end of the semiconductor's range of chemical potentials favours it least", "the search could add or remove outer atoms, so the element that meets the contact needn't be the one that usually ends this face"], "electron_barrier_eV": 1.23, "hole_barrier_eV": 4.38, "hse06_band_gap_eV": 5.61, "interface_energy_J_per_m2": 2.31, "interface_energy_with_no_reservoir_J_per_m2": 2.31, "values_are": "means over the cells", "cells_without_a_result": 0, "barrier_standard_error_eV": 0.27, "barrier_standard_error_is": "from the 0.27 eV by which such a contact's cells usually scatter", "chemical_potentials_against_the_elements_eV": {"Al": -1.63, "N": -1.63, "Zr": 0.0, "Cr": 0.0}, "cells": [{"contact_face": "(111)", "contact_strains_percent": [-5.6, -5.6], "area_angstrom2": 58.5, "formula": "Al63Cr37N63Zr22", "electron_barrier_eV": 1.23, "hole_barrier_eV": 4.38, "interface_energy_J_per_m2": 2.31, "rough_electron_barrier_at_the_opposite_face_eV": 3.02, "k_mesh": [4, 4, 1], "largest_force_eV_per_angstrom": 0.082, "relaxation_settled": true, "thickest_mixed_layer_angstrom": 0.0, "contact_atoms": 59, "contact_atoms_over_3.6_angstrom_from_the_semiconductors": 45, "structure_from_the_learned_potential": {"lattice_angstrom": [[6.212, 5.38, 0.0], [-7.765, 2.69, 0.0], [-3.245, -0.718, 37.589]], "species": ["Cr", "Cr", "Cr", "Cr", "Cr", "Cr", "Cr", "Cr", "Cr", "Zr", "Zr", "Zr", "Zr", "Cr", "Cr", "Zr", "Al", "Al", "Al", "Al", "Al", "Al", "Al", "N", "N", "N", "N", "N", "N", "N", "Al", "Al", "Al", "Al", "Al", "Al", "Al", "N", "N", "N", "N", "N", "N", "N", "Al", "Al", "Al", "Al", "Al", "Al", "Al", "N", "N", "N", "N", "N", "N", "N", "Al", "Al", "Al", "Al", "Al", "Al", "Al", "N", "N", "N", "N", "N", "N", "N", "Al", "Al", "Al", "Al", "Al", "Al", "Al", "N", "N", "N", "N", "N", "N", "N", "Al", "Al", "Al", "Al", "Al", "Al", "Al", "N", "N", "N", "N", "N", "N", "N", "Al", "Al", "Al", "Al", "Al", "Al", "Al", "N", "N", "N", "N", "N", "N", "N", "Al", "Al", "Al", "Al", "Al", "Al", "Al", "N", "N", "N", "N", "N", "N", "N", "Al", "Al", "Al", "Al", "Al", "Al", "Al", "N", "N", "N", "N", "N", "N", "N", "Zr", "Cr", "Cr", "Zr", "Zr", "Zr", "Zr", "Cr", "Cr", "Cr", "Cr", "Cr", "Cr", "Cr", "Cr", "Cr", "Zr", "Zr", "Zr", "Cr", "Cr", "Cr", "Zr", "Zr", "Zr", "Cr", "Cr", "Cr", "Cr", "Cr", "Cr", "Cr", "Cr", "Cr", "Zr", "Zr", "Zr", "Cr", "Cr", "Cr", "Zr", "Zr", "Zr"], "cartesian_positions_angstrom": [[-5.637, 2.948, -14.983], [-0.168, 6.072, -14.853], [-1.17, 4.063, -14.794], [1.45, 4.396, -14.732], [6.001, 5.394, -14.804], [-1.898, 1.842, -14.697], [3.762, 4.928, -14.635], [-3.44, 3.544, -14.678], [2.959, 2.698, -14.424], [1.786, 6.395, -12.908], [-1.981, 6.1, -12.89], [0.083, 3.575, -12.585], [-6.092, 3.637, -12.567], [3.014, 3.673, -12.403], [-3.051, 3.528, -12.523], [-1.537, 0.868, -12.31], [-0.001, 5.444, -10.296], [-3.139, 5.353, -10.282], [-4.576, 2.679, -10.25], [3.032, 5.333, -10.218], [1.557, 2.692, -10.227], [-1.583, 2.772, -10.222], [-1.504, 8.012, -10.192], [-1.561, 0.899, -9.757], [-6.169, 3.567, -9.693], [0.007, 3.627, -9.693], [-1.579, 6.238, -9.637], [3.1, 3.565, -9.65], [1.542, 6.29, -9.62], [-3.108, 3.611, -9.592], [-1.554, 0.899, -7.784], [-6.197, 3.582, -7.75], [0.004, 3.601, -7.756], [-1.559, 6.258, -7.726], [3.111, 3.581, -7.728], [1.544, 6.282, -7.717], [-3.109, 3.595, -7.699], [-0.0, 0.001, -7.21], [-1.543, 2.685, -7.195], [1.549, 2.688, -7.194], [3.112, 5.383, -7.193], [-4.66, 2.69, -7.157], [-0.002, 5.378, -7.163], [-3.11, 5.384, -7.149], [-4.66, 2.69, -5.25], [-3.106, 5.382, -5.246], [-1.547, 2.685, -5.267], [0.0, 5.378, -5.253], [0.0, 0.002, -5.274], [1.551, 2.689, -5.266], [3.11, 5.381, -5.266], [-6.215, 3.587, -4.691], [3.102, 3.588, -4.69], [-3.101, 3.584, -4.689], [-1.552, 6.281, -4.688], [-1.551, 0.895, -4.693], [-0.0, 3.584, -4.689], [1.556, 6.274, -4.689], [-6.212, 3.586, -2.781], [3.106, 3.586, -2.781], [-3.106, 3.586, -2.781], [-1.553, 6.276, -2.781], [-1.553, 0.897, -2.781], [0.0, 3.586, -2.781], [1.553, 6.276, -2.781], [-4.659, 2.69, -2.193], [-3.106, 5.38, -2.193], [-1.553, 2.69, -2.193], [0.0, 5.38, -2.193], [0.0, 0.0, -2.193], [1.553, 2.69, -2.193], [3.106, 5.38, -2.193], [-4.659, 2.69, -0.294], [-3.106, 5.38, -0.294], [-1.553, 2.69, -0.294], [0.0, 5.38, -0.294], [0.0, 0.0, -0.294], [1.553, 2.69, -0.294], [3.106, 5.38, -0.294], [-6.212, 3.586, 0.294], [3.106, 3.586, 0.294], [-3.106, 3.586, 0.294], [-1.553, 6.276, 0.294], [-1.553, 0.897, 0.294], [0.0, 3.586, 0.294], [1.553, 6.276, 0.294], [-6.212, 3.586, 2.193], [3.106, 3.586, 2.193], [-3.106, 3.586, 2.193], [-1.553, 6.276, 2.193], [-1.553, 0.897, 2.193], [0.0, 3.586, 2.193], [1.553, 6.276, 2.193], [-4.659, 2.69, 2.781], [-3.106, 5.38, 2.781], [-1.553, 2.69, 2.781], [0.0, 5.38, 2.781], [0.0, 0.0, 2.781], [1.553, 2.69, 2.781], [3.106, 5.38, 2.781], [-4.658, 2.691, 4.665], [-3.106, 5.378, 4.665], [-1.552, 2.689, 4.665], [0.002, 5.38, 4.664], [0.0, 0.0, 4.663], [1.553, 2.689, 4.662], [3.107, 5.378, 4.665], [-6.213, 3.587, 5.293], [3.102, 3.583, 5.295], [-3.105, 3.584, 5.292], [-1.554, 6.276, 5.286], [-1.553, 0.894, 5.292], [0.002, 3.586, 5.29], [1.555, 6.277, 5.29], [-1.553, 6.278, 7.153], [1.556, 6.279, 7.158], [0.006, 3.589, 7.158], [-3.105, 3.586, 7.161], [-1.552, 0.892, 7.161], [3.097, 3.578, 7.165], [-6.218, 3.594, 7.163], [0.001, 5.388, 7.786], [-3.104, 5.381, 7.793], [-1.545, 2.688, 7.792], [-4.665, 2.696, 7.796], [3.107, 5.371, 7.8], [-1.551, 8.065, 7.802], [1.543, 2.688, 7.831], [0.021, 5.402, 9.638], [-3.106, 5.378, 9.642], [-4.699, 2.709, 9.643], [-1.487, 2.699, 9.639], [3.114, 5.318, 9.65], [-1.547, 8.051, 9.659], [1.505, 2.701, 9.713], [1.572, 6.288, 10.315], [-3.088, 3.576, 10.31], [-1.543, 0.88, 10.333], [-1.552, 6.267, 10.348], [3.09, 3.544, 10.354], [-0.01, 3.648, 10.366], [-6.237, 3.587, 10.39], [-3.072, 1.777, 11.875], [4.582, 4.33, 11.934], [0.063, 7.123, 11.962], [-1.496, 4.578, 12.068], [-4.591, 4.512, 12.121], [1.53, 4.698, 12.356], [-0.066, 1.139, 12.407], [-2.448, 6.488, 13.952], [-0.197, 6.721, 14.138], [3.784, 5.675, 14.133], [-4.183, 1.86, 14.187], [3.079, 3.395, 14.208], [-1.687, 2.429, 14.251], [-5.703, 3.603, 14.26], [0.83, 2.798, 14.272], [-0.756, 4.538, 14.489], [-0.132, 0.58, 15.774], [1.509, 5.044, 15.813], [-3.27, 4.186, 15.595], [-1.152, 5.928, 16.38], [1.974, 2.356, 16.435], [-2.708, 1.501, 16.416], [-0.632, 3.236, 16.989], [-5.292, 2.345, 16.914], [4.059, 4.172, 16.874], [-1.385, 7.229, 18.49], [1.719, 3.698, 18.536], [-2.967, 2.836, 18.547], [-2.171, 5.033, 18.489], [0.892, 1.41, 18.587], [2.514, 5.98, 18.548], [0.204, 5.47, 18.559], [-4.548, 4.603, 18.479], [-1.397, 1.013, 18.576], [-0.606, 3.236, 20.193], [-5.285, 2.35, 20.157], [4.038, 4.157, 20.069], [-0.112, 0.562, 20.701], [1.477, 5.064, 20.674], [-3.216, 4.141, 20.598], [-1.118, 5.886, 21.247], [1.958, 2.395, 21.296], [-2.68, 1.517, 21.469]]}, "structure_relaxed_in_r2scan": {"lattice_angstrom": [[6.212, 5.38, 0.0], [-7.765, 2.69, 0.0], [-3.294, -0.719, 37.743]], "species": ["Cr", "Cr", "Cr", "Cr", "Cr", "Cr", "Cr", "Cr", "Cr", "Zr", "Zr", "Zr", "Zr", "Cr", "Cr", "Zr", "Al", "Al", "Al", "Al", "Al", "Al", "Al", "N", "N", "N", "N", "N", "N", "N", "Al", "Al", "Al", "Al", "Al", "Al", "Al", "N", "N", "N", "N", "N", "N", "N", "Al", "Al", "Al", "Al", "Al", "Al", "Al", "N", "N", "N", "N", "N", "N", "N", "Al", "Al", "Al", "Al", "Al", "Al", "Al", "N", "N", "N", "N", "N", "N", "N", "Al", "Al", "Al", "Al", "Al", "Al", "Al", "N", "N", "N", "N", "N", "N", "N", "Al", "Al", "Al", "Al", "Al", "Al", "Al", "N", "N", "N", "N", "N", "N", "N", "Al", "Al", "Al", "Al", "Al", "Al", "Al", "N", "N", "N", "N", "N", "N", "N", "Al", "Al", "Al", "Al", "Al", "Al", "Al", "N", "N", "N", "N", "N", "N", "N", "Al", "Al", "Al", "Al", "Al", "Al", "Al", "N", "N", "N", "N", "N", "N", "N", "Zr", "Cr", "Cr", "Zr", "Zr", "Zr", "Zr", "Cr", "Cr", "Cr", "Cr", "Cr", "Cr", "Cr", "Cr", "Cr", "Zr", "Zr", "Zr", "Cr", "Cr", "Cr", "Zr", "Zr", "Zr", "Cr", "Cr", "Cr", "Cr", "Cr", "Cr", "Cr", "Cr", "Cr", "Zr", "Zr", "Zr", "Cr", "Cr", "Cr", "Zr", "Zr", "Zr"], "cartesian_positions_angstrom": [[-5.719, 2.985, -14.985], [-0.208, 6.101, -14.969], [-1.184, 4.072, -14.928], [1.418, 4.44, -14.926], [5.983, 5.509, -14.857], [-1.911, 1.927, -14.772], [3.734, 4.988, -14.753], [-3.498, 3.606, -14.765], [2.842, 2.729, -14.643], [1.797, 6.443, -13.064], [-2.035, 6.094, -13.013], [0.08, 3.589, -12.752], [-6.117, 3.657, -12.598], [3.009, 3.7, -12.62], [-2.963, 3.448, -12.614], [-1.554, 0.861, -12.343], [-0.014, 5.426, -10.328], [-3.15, 5.386, -10.319], [-4.555, 2.658, -10.289], [3.007, 5.311, -10.272], [1.554, 2.714, -10.278], [-1.567, 2.783, -10.271], [-1.507, 8.009, -10.261], [-1.572, 0.895, -9.769], [-6.16, 3.57, -9.717], [0.008, 3.621, -9.663], [-1.572, 6.248, -9.632], [3.089, 3.566, -9.6], [1.533, 6.277, -9.619], [-3.101, 3.62, -9.601], [-1.56, 0.897, -7.826], [-6.195, 3.586, -7.796], [0.002, 3.597, -7.771], [-1.559, 6.261, -7.756], [3.108, 3.58, -7.734], [1.544, 6.279, -7.744], [-3.108, 3.597, -7.734], [-0.0, 0.009, -7.205], [-1.548, 2.68, -7.181], [1.545, 2.682, -7.166], [3.113, 5.385, -7.172], [-4.662, 2.693, -7.151], [-0.003, 5.377, -7.146], [-3.106, 5.381, -7.13], [-4.662, 2.691, -5.266], [-3.105, 5.382, -5.254], [-1.55, 2.683, -5.282], [-0.001, 5.379, -5.264], [-0.002, 0.004, -5.295], [1.548, 2.686, -5.274], [3.112, 5.384, -5.277], [-6.217, 3.584, -4.673], [3.1, 3.589, -4.672], [-3.102, 3.583, -4.672], [-1.551, 6.284, -4.671], [-1.549, 0.895, -4.674], [-0.002, 3.584, -4.671], [1.556, 6.275, -4.67], [-6.212, 3.586, -2.781], [3.106, 3.586, -2.781], [-3.106, 3.586, -2.781], [-1.553, 6.276, -2.781], [-1.553, 0.897, -2.781], [0.0, 3.586, -2.781], [1.553, 6.276, -2.781], [-4.659, 2.69, -2.193], [-3.106, 5.38, -2.193], [-1.553, 2.69, -2.193], [0.0, 5.38, -2.193], [0.0, 0.0, -2.193], [1.553, 2.69, -2.193], [3.106, 5.38, -2.193], [-4.659, 2.69, -0.294], [-3.106, 5.38, -0.294], [-1.553, 2.69, -0.294], [0.0, 5.38, -0.294], [0.0, 0.0, -0.294], [1.553, 2.69, -0.294], [3.106, 5.38, -0.294], [-6.212, 3.586, 0.294], [3.106, 3.586, 0.294], [-3.106, 3.586, 0.294], [-1.553, 6.276, 0.294], [-1.553, 0.897, 0.294], [0.0, 3.586, 0.294], [1.553, 6.276, 0.294], [-6.212, 3.586, 2.193], [3.106, 3.586, 2.193], [-3.106, 3.586, 2.193], [-1.553, 6.276, 2.193], [-1.553, 0.897, 2.193], [0.0, 3.586, 2.193], [1.553, 6.276, 2.193], [-4.659, 2.69, 2.781], [-3.106, 5.38, 2.781], [-1.553, 2.69, 2.781], [0.0, 5.38, 2.781], [0.0, 0.0, 2.781], [1.553, 2.69, 2.781], [3.106, 5.38, 2.781], [-4.659, 2.691, 4.673], [-3.109, 5.381, 4.678], [-1.549, 2.689, 4.676], [0.0, 5.381, 4.678], [-0.0, 0.0, 4.675], [1.549, 2.69, 4.671], [3.107, 5.381, 4.675], [-6.212, 3.588, 5.277], [3.095, 3.587, 5.272], [-3.104, 3.583, 5.266], [-1.554, 6.278, 5.271], [-1.552, 0.895, 5.278], [0.003, 3.588, 5.28], [1.556, 6.279, 5.274], [-1.557, 6.281, 7.165], [1.559, 6.284, 7.166], [0.008, 3.593, 7.176], [-3.105, 3.58, 7.155], [-1.548, 0.892, 7.172], [3.09, 3.577, 7.164], [-6.216, 3.594, 7.171], [0.004, 5.398, 7.742], [-3.119, 5.371, 7.728], [-1.548, 2.69, 7.755], [-4.661, 2.7, 7.769], [3.107, 5.37, 7.767], [-1.546, 8.072, 7.774], [1.546, 2.684, 7.805], [0.017, 5.431, 9.632], [-3.127, 5.368, 9.6], [-4.665, 2.707, 9.654], [-1.474, 2.704, 9.633], [3.109, 5.321, 9.652], [-1.546, 8.043, 9.67], [1.498, 2.701, 9.727], [1.58, 6.289, 10.269], [-3.062, 3.584, 10.265], [-1.538, 0.88, 10.289], [-1.605, 6.256, 10.213], [3.089, 3.542, 10.3], [-0.003, 3.677, 10.278], [-6.216, 3.566, 10.377], [-3.022, 1.797, 11.862], [4.502, 4.265, 11.958], [0.466, 7.314, 12.076], [-1.514, 4.671, 12.005], [-4.57, 4.503, 12.108], [1.496, 4.768, 12.394], [-0.102, 0.952, 12.522], [-2.59, 6.495, 14.06], [-0.276, 6.799, 14.157], [3.706, 5.725, 14.207], [-4.178, 1.911, 14.224], [2.984, 3.383, 14.274], [-1.689, 2.55, 14.18], [-5.707, 3.646, 14.327], [0.741, 2.823, 14.263], [-0.884, 4.627, 14.444], [-0.213, 0.64, 15.798], [1.406, 5.094, 15.808], [-3.337, 4.208, 15.715], [-1.249, 6.002, 16.442], [1.878, 2.405, 16.483], [-2.8, 1.537, 16.451], [-0.733, 3.296, 16.979], [-5.382, 2.379, 16.959], [3.958, 4.221, 16.924], [-1.493, 7.321, 18.531], [1.621, 3.749, 18.563], [-3.069, 2.854, 18.568], [-2.268, 5.092, 18.552], [0.821, 1.486, 18.605], [2.393, 5.998, 18.591], [0.068, 5.52, 18.593], [-4.614, 4.651, 18.546], [-1.496, 1.068, 18.573], [-0.707, 3.29, 20.202], [-5.403, 2.398, 20.203], [3.949, 4.223, 20.144], [-0.2, 0.641, 20.705], [1.363, 5.108, 20.713], [-3.313, 4.18, 20.622], [-1.219, 5.969, 21.325], [1.87, 2.451, 21.358], [-2.792, 1.536, 21.419]]}}], "run_times": ["structure search with the learned potential PET-MAD (185 atoms): 770 s on 16 vCPUs (Intel Xeon).", "r²SCAN relaxation in our DFT code (185 atoms): 358 s on 16 vCPUs (Intel Xeon).", "r²SCAN single point in our DFT code (185 atoms): 1,280 s on 16 vCPUs (AMD EPYC)."]}